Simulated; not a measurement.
{"formula": "K2PbO3", "space_group": "Pnma", "property": "band gap", "method": {"name": "HSE06, without phonons or spin–orbit coupling, but for the values that name the coupling", "program": "dft", "known_error": "In our tests on 150 semiconductors to which it gave 1 to 4 eV, HSE06 missed the measured gap by 0.3 eV on average, and was up to about 1 eV too narrow in ionic ones."}, "notes": ["The change that spin–orbit coupling makes to the gap is from HSE06 made self-consistent with it.", "Coordinates of k are in the reciprocal axes of the conventional cell.", "The remaining notes are on the crystal's structure and ground state.", "A real form can lie above another if it is made at high pressure or temperature. DFT can also misrank two forms, as r²SCAN puts rutile above anatase, and hcp Co above bcc."], "structure": {"cell": {"a": 6.019, "b": 10.572, "c": 6.954}, "sites": [["K", "8d", 0.2314, 0.0857, 0.1117], ["Pb", "4c", 0.2689, 0.25, 0.6508], ["O", "4c", 0.3743, 0.25, 0.3736], ["O", "8d", 0.0066, 0.1158, 0.719]], "relaxed_in": "r²SCAN", "starting_structure": "a calculated one from the Materials Project"}, "values": {"band_gap_eV": 2.74, "gap_type": "direct", "valence_top_at": "Γ", "conduction_bottom_at": "Γ", "least_direct_gap_eV": 2.74, "band_gap_with_spin_orbit_eV": 2.74, "least_direct_gap_with_spin_orbit_eV": 2.74}, "ground_state": {"method": "r²SCAN", "program": "dft", "energy_above_hull_meV_per_atom": 27, "band_gap_eV": 1.82, "band_gap_with_spin_orbit_eV": 1.83, "magnetic_order": "none"}, "notes_on_the_results": {"notes": ["The valence bands are as high at the zone-boundary point k = (0, 0.5, 0), to within 0.01 eV.", "The remaining notes are on the crystal's structure and ground state.", "The crystal lies 27 meV per atom above another structure of this formula, a measured one (COD 1527292) in space group P6_3/mcm."]}, "run_times": {"this_property": ["HSE06 single point with band energies, 2 runs (24 atoms): 20 s (8 k-points, bands at 2 k-points) and 33 s (24 k-points, bands at 5 k-points) on 16 vCPUs.", "HSE06+SOC single point with band energies (24 atoms, 8 k-points, bands at 2 k-points): 55 s on 32 vCPUs (AMD EPYC).", "Together these used 43 vCPU-minutes."]}}